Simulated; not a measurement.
{"formula": "PtI3", "space_group": "C2/c", "property": "relaxed structure and formation energy", "method": {"name": "r²SCAN+rVV10", "program": "our DFT code"}, "notes": ["A learned potential took the relaxation's first steps, and DFT finished it. No distortion of lower symmetry was looked for, except any that an order of spins or orbitals brings, so the crystal may be unstable against one.", "The values with spin–orbit coupling rest on a further run, with no atom moved. All the others leave it out. In our tests on six compounds, our DFT code and VASP differed by 0.01 eV per atom on average in the coupling's effect on the formation energy.", "The hull is built from a list of measured and predicted phases of these elements, in the same method. Most of those were relaxed by a learned potential and then loosely by DFT, which in a few left the potential's cell as it was.", "In our tests the cohesive energies of 22 transition metals missed by 0.4 eV per atom on average, and a compound carries its elements' errors in proportion.", "A label such as Pt1 counts that element's sites, in the structure's order.", "The formation energy is relative to fcc Pt and solid I₂.", "Our list of phases has no other structure of this formula, so none was compared."], "caution": "Some of these results are doubtful; see the notes after them.", "structure": {"cell": {"a": 6.737, "b": 12.034, "c": 13.333, "beta": 100.94}, "sites": [["Pt", "4c", 0.25, 0.25, 0], ["Pt", "4e", 0, 0.595, 0.25], ["I", "8f", 0.1075, 0.246, 0.6208], ["I", "8f", 0.1314, 0.4348, 0.1382], ["I", "8f", 0.1443, 0.0992, 0.1229]], "relaxed_in": "r²SCAN+rVV10", "before_relaxation": {"source": "a calculated one from the Materials Project", "space_group": "C2/c", "cell": {"a": 6.98, "b": 12.23, "c": 13.429, "beta": 101.46}, "sites": [["Pt", "4c", 0.25, 0.25, 0], ["Pt", "4e", 0, 0.5953, 0.25], ["I", "8f", 0.0974, 0.2481, 0.6198], ["I", "8f", 0.1298, 0.4377, 0.1405], ["I", "8f", 0.1546, 0.1007, 0.1224]]}}, "values": {"formation_energy_eV_per_atom": -0.183, "energy_above_hull_meV_per_atom": 0, "cohesive_energy_eV_per_atom": 2.8, "band_gap_eV": 0.46, "gap_is_direct": true, "least_direct_gap_eV": 0.46, "density_g_per_cm3": 7.21, "volume_Å3_per_atom": 33.17, "magnetic_order": "none", "formation_energy_with_spin_orbit_eV_per_atom": -0.156, "band_gap_with_spin_orbit_eV": 0.41, "least_direct_gap_with_spin_orbit_eV": 0.43, "dimensions_of_bonding": 3, "is_polar": false, "nearest_neighbours_Å": {"Pt–I": 2.63}, "neighbours": {"Pt1": "6 I (4 at 2.63 and 2 at 3.09 Å)", "Pt2": "6 I (2 at 2.66, 2 at 2.69 and 2 at 2.76 Å) [PtI₆ octahedron, angles 84 to 94°]", "I1": "2 Pt at 2.63 and 2.76 Å (93° apart)", "I2": "2 Pt at 2.69 and 3.09 Å (176° apart)", "I3": "2 Pt at 2.63 and 2.66 Å (95° apart)"}, "shortest_distances_of_other_pairs_Å": {"Pt–Pt": 3.91}, "lowest_mixture_of_other_formulas": [{"formula": "Pt3I8", "space_group": "P4_32_12", "share_of_atoms": 0.688, "formation_energy_eV_per_atom": -0.185, "structure_is_from": "the Materials Project"}, {"formula": "PtI4", "space_group": "Pbca", "share_of_atoms": 0.312, "formation_energy_eV_per_atom": -0.167, "structure_is_from": "the Materials Project"}], "energy_above_that_mixture_meV_per_atom": -3}, "measured": ["Measured: density 7.414 g/cm³.", "Measured on Pt2I6 (phase not stated): formation enthalpy -168 kJ/mol.", "Measured on PtI3 (phase not stated): formation enthalpy -36.4 kJ/mol (298 K)."], "notes_on_the_results": {"notes": ["With a gap as narrow as this crystal's, r²SCAN+rVV10 can put the wrong valley lowest, as it does in Ge.", "Through its 6 I, each Pt shares edges with 2 Pt, and corners with 2 Pt (Pt–I–Pt 176°).", "No moments survive from a start with parallel spins.", "The band gap is direct, at the zone-boundary point k = (0, 1, 0). Here k is in the reciprocal axes of the conventional cell.", "Spin–orbit coupling changes the gap by at most a third, and on average narrows the direct gaps by under a third of the least one, so the bands are taken not to be inverted by it. Its band edges weren't searched for again with spin–orbit coupling, so its gap with that may be too wide.", "In r²SCAN+rVV10, a gap as narrow as this crystal's is often half the real one, or less."], "on_the_method": {"known_error": "On compounds with a large volume per atom in our tests, it missed measured formation enthalpies by 0.06 eV per atom and volumes by 1.7% on average. Its competing phases and elements may have used any of our builds. Put on one zero, their energies agreed within 0.13 meV per atom in nine of ten, but about one magnetic run in fifty ended in another state."}}, "run_times": {"relaxation_and_ground_state": ["Our DFT code, r²SCAN+rVV10 single point, 3 runs (16 atoms): from 11 s (24 k-points, spin-polarised) to 17 s (80 k-points) on 16 vCPUs (AMD EPYC), summing to 44 s.", "Our DFT code, r²SCAN+rVV10 single point (16 atoms, 24 k-points): 23 s on 4 vCPUs (AMD EPYC).", "Our DFT code, r²SCAN+rVV10 relaxation (16 atoms, 40 k-points, 9 steps): 31 s on 16 vCPUs (AMD EPYC).", "Our DFT code, r²SCAN+rVV10 single point with band energies, 2 runs (16 atoms, 50 k-points): 18 s (bands at 30 k-points) and 30 s (bands at 75 k-points) on 16 vCPUs (AMD EPYC).", "Our DFT code, r²SCAN+rVV10+SOC single point with band energies (16 atoms, 24 k-points, bands at 10 k-points): 26 s on 16 vCPUs (AMD EPYC).", "Together these used 41 vCPU-minutes."]}}